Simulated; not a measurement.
{"conductor": "ScAl (CsCl type)", "fault": "Al-rich antiphase boundary on (1 0 0), with the vector 1/2[1 -1 1]", "series": ["Planar faults in ScAl (CsCl type)", "The Al-rich antiphase boundary on (1 0 0), with the vector 1/2[1 -1 1], in CsCl type conductors"], "method_of_the_energies": "Plane-wave PAW DFT in our DFT code, at 0 K, without vibrations or spin–orbit coupling. The periodic cell has 22 atoms, and two faults about 19 Å apart, which an inversion makes alike. r²SCAN relaxed its atoms (to 0.015 eV/Å, on a coarser mesh, and without the program's test for saddles) and its third vector. The energies are single points on a mesh of 1,056 k-points in the whole zone, in 2 layers along the normal, with a Gaussian smearing of 0.15 eV extrapolated to none, and with the search for lower electronic states on. Those in PBEsol and RPBE are on r²SCAN's structures, scaled evenly to each method's own bulk volume. The plane waves fade out smoothly around 450 eV in r²SCAN, 450 eV in PBEsol and 450 eV in RPBE. The fault's energy is the excess over the perfect crystal, on the same k-points in the plane, so that much of their error cancels. This fault is off the crystal's composition, so its energy depends on the chemical potential of Al. It's given at that of elemental Al, the highest possible, at which the compound needn't be stable. It rises by 1.41 J/m² for each eV by which that potential is lower.", "method_of_the_resistance": "Landauer transmission at zero bias between two semi-infinite perfect crystals, from plane-wave PAW DFT in our DFT code, in r²SCAN, PBEsol and LAK (the meta-GGA of Lebeda, Aschebrock and Kümmel), all on one structure. The junction's potential comes from a slab of 30 atoms, with about 15 Å or more of each crystal, k-points that span 38 Å or more, a Gaussian smearing of 0.1 eV and no search for lower electronic states. The program then solved that slab again with Fermi–Dirac occupations at 300 K, on k-points that it chose for an error of 2% in the resistance (1156 inequivalent ones in r²SCAN, where the table of runs counts the first run's). Each crystal's potential comes from a bulk run of its own. The plane waves fade out smoothly around 330 eV in r²SCAN, 300 eV in PBEsol and 570 eV in LAK. The conductance per area, G, is averaged over the electrons' energies at 300 K, with the atoms at rest, and is summed over 1,660 inequivalent k-points in r²SCAN, which the program refined. With G₁ and G₂ the perfect crystals' ballistic conductances, the specific resistance is 1/G − (1/G₁ + 1/G₂)/2, a formula that takes the arriving electrons' directions to be randomised. 1 fΩ m² is 10⁻¹⁵ Ω m². The junction is one fault of the periodic cell, cut midway to the next on each side, and not relaxed again.", "structure_found_by": "The crystal above a plane was moved by the vector, which has a part along the normal, so that atomic layers are missing or doubled there. The plane's place was chosen to leave it Al-rich. r²SCAN relaxed that from a shaken start, in its smallest repeat. So it's the sharp fault, with no search for a wider or rebuilt one.", "tests": "For four faults in Cu, Ru and NiAl, a cell about 1.5 times as long, on finer meshes, changed the energy by under 1% and the resistance by under 3%. On 15 ordered grain boundaries in 11 conductors, 25 Å of each crystal in the slab changed the resistance by at most 0.5%. As a second code, SIESTA with TBtrans repeated 21 of our smaller general boundaries and faults in PBEsol, on the same structures and by the same formula. Of those, 9 had guests, and all were drawn at random. Our DFT code's whole resistance differed from SIESTA's by a median 0.9%, and by at most 19%.", "lab_check": "We found no usable measurement of the resistance of a boundary or fault in such a compound. On elemental metals' clean boundaries this method missed its lab check, as in earlier studies, since real polycrystals resisted up to several times as much. These energies haven't been compared with measurements.", "geometry": {"r²SCAN_lattice_constants_A": [3.37, 3.37, 3.37], "further_slide_as_it_relaxed_A": 0.0, "Al_atoms_beyond_the_formula's_per_nm2": 8.8}, "doubts": ["Some of these results are doubtful; see the notes after them."], "energy_at_the_chemical_potential_of_elemental_Al_J_m2": {"r²SCAN": 0.576, "PBEsol": 0.562, "RPBE": 0.482}, "resistance": {"r²SCAN": {"specific_resistance_fOhm_m2": 2.2, "conductance_per_fOhm_m2": 0.2066, "perfect_crystal's_ballistic_conductance_per_fOhm_m2": 0.379, "percent_of_channels_reflected": 45.5, "program's_estimate_of_the_k_sum's_error_in_the_conductance_percent": 1.2}, "PBEsol": {"specific_resistance_fOhm_m2": 2.16, "conductance_per_fOhm_m2": 0.2077, "perfect_crystal's_ballistic_conductance_per_fOhm_m2": 0.376, "percent_of_channels_reflected": 44.8, "program's_estimate_of_the_k_sum's_error_in_the_conductance_percent": 1.3}, "LAK": {"specific_resistance_fOhm_m2": 2.22, "conductance_per_fOhm_m2": 0.2038, "perfect_crystal's_ballistic_conductance_per_fOhm_m2": 0.372, "percent_of_channels_reflected": 45.2, "program's_estimate_of_the_k_sum's_error_in_the_conductance_percent": 1.1}}, "its_range_across_methods_as_percent_of_their_mean": 2.8, "resistivity_that_one_such_fault_across_a_line_every_10_nm_would_add_uOhm_cm": {"r²SCAN": 22.0, "PBEsol": 21.6, "LAK": 22.2}, "copper_by_the_same_methods": {"of": "the mean of six asymmetric high-angle grain boundaries", "specific_resistance_fOhm_m2": {"r²SCAN": 0.185, "PBEsol": 0.184, "LAK": 0.19}, "this_one's_over_that": {"r²SCAN": 12, "PBEsol": 12, "LAK": 12}}, "the_fault": {"about": "In r²SCAN, against the perfect crystal with as many atoms, so that the excess volume and the changes in pairs include the change of composition. An atom is disturbed if its dozen or so nearest neighbours lie, as a root mean square, over 0.29 Å from their places on either side, where one of the wrong element counts as missing.", "repeat's_area_A2": 11.4, "excess_volume_A3_per_A2": 0.14, "disturbed_atoms_per_nm2": 35.2, "thickness_of_their_layer_A": 5.0, "change_in_pairs_within_3.14_A_per_nm2": {"Al–Al": 35.2, "Al–Sc": -35.2, "Sc–Sc": 0.0}, "shortest_distances_A": {"Al–Al": {"here": 2.76, "in_the_bulk": 3.37}, "Al–Sc": {"here": 2.91, "in_the_bulk": 2.92}, "Sc–Sc": {"here": 3.37, "in_the_bulk": 3.37}}, "roomiest_hole's_distance_to_its_atoms_A": {"here": 1.93, "in_the_bulk": 1.88}}, "structure": {"repeat_in_the_plane_A": [[3.3703, 0.0, 0.0], [0.0, 3.3703, 0.0]], "lower_crystal": {"fills_the_heights_below_A": -0.843, "vectors_A": [[-3.3703, 0.0, 0.0], [0.0, -3.3703, 0.0], [0.0, 0.0, 3.3703]], "atoms_A": [["Sc", 0.0, 0.0, 0.0], ["Al", 1.685, 1.685, -1.685]]}, "atoms_between_A": [["Sc", 0.0, 0.0, 0.0], ["Al", 1.685, 1.685, 1.679], ["Sc", -0.001, -0.001, 3.37], ["Al", 1.684, 1.684, 5.07], ["Sc", -0.001, -0.001, 6.819], ["Al", 1.684, 1.684, 8.645], ["Al", -0.001, -0.001, 10.037], ["Sc", 1.685, 1.684, 11.863], ["Al", -0.001, -0.001, 13.612], ["Sc", 1.684, 1.684, 15.312], ["Al", 0.0, -0.001, 17.002], ["Sc", 1.686, 1.685, 18.681]], "upper_crystal": {"fills_the_heights_above_A": 19.523, "vectors_A": [[-3.3703, 0.0, 0.0], [0.0, -3.3703, 0.0], [0.0, 0.0, 3.3703]], "atoms_A": [["Sc", 1.686, 1.685, 18.681], ["Al", 3.371, 3.37, 16.996]]}}, "notes_on_the_results": {"doubts": ["Moments lower the cell by 0.02 eV in r²SCAN (with up to 0.3 μB). Not every method gains by them, so they may be a functional's error. The energy takes that state, unrelaxed, but the structure and the resistance are those of the higher state without spin."]}, "run_times": ["r²SCAN relaxation of the bulk, in our DFT code (2 atoms): 14 s on one H100.", "r²SCAN relaxation of the faulted cell, in our DFT code (22 atoms): 46 s on 16 vCPUs (AMD EPYC).", "r²SCAN single points of the grains' perfect crystals, in our DFT code, 2 runs (2 atoms): 10 to 36 s each on 16 vCPUs (AMD EPYC, AMD EPYC 9755).", "r²SCAN single point of the bicrystal, in our DFT code (22 atoms): 1,179 s on 16 vCPUs (AMD EPYC).", "PBEsol relaxation of the bulk, in our DFT code, 2 runs (1 to 2 atoms): 5 to 8 s each on 16 vCPUs (AMD EPYC, AMD EPYC 9755).", "PBEsol single point of the bicrystal, in our DFT code (22 atoms): 358 s on 16 vCPUs (Intel Xeon 6975P-C).", "PBEsol single points of the grains' perfect crystals, in our DFT code (2 atoms): 35 s on 16 vCPUs (Intel Xeon 6975P-C).", "RPBE relaxation of the bulk, in our DFT code, 2 runs (1 to 2 atoms): 6 s each on 16 vCPUs (AMD EPYC).", "RPBE single point of the bicrystal, in our DFT code (22 atoms): 457 s on 16 vCPUs (Intel Xeon).", "RPBE single points of the grains' perfect crystals, in our DFT code (2 atoms): 44 s on 16 vCPUs (Intel Xeon).", "r²SCAN relaxation of the bulk, in our DFT code (1 atoms): 5 s on 16 vCPUs (AMD EPYC).", "r²SCAN single point of elemental Al, in our DFT code (1 atoms): 7 s on one H200.", "PBEsol single point of elemental Al, in our DFT code (1 atoms): 6 s on 16 vCPUs (AMD EPYC).", "RPBE single point of elemental Al, in our DFT code (1 atoms): 6 s on 16 vCPUs (AMD EPYC).", "r²SCAN transmission in our DFT code (30 atoms): 1,024 s on 32 vCPUs (Intel Xeon).", "PBEsol transmission in our DFT code (30 atoms): 552 s on 32 vCPUs (Intel Xeon).", "LAK transmission in our DFT code (30 atoms): 3,089 s on 32 vCPUs (AMD EPYC)."]}